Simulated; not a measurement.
{"formula": "Ca2SiO4", "space_group": "I4/mmm", "property": "point defect", "of": {"defect": "Cl on O's site", "site": ["O", "4e", 0, 0, 0.1553]}, "method": {"name": "r²SCAN supercell at one k-point, searched from several starting structures in PBEsol, relaxed in VASP, given its energies by single points in our DFT code, corrected for its size, and set against HSE06's band edges", "program": "VASP 6.6.1 for the supercells' structures, with our DFT code for their energies, our DFT code for the band edges and the permittivity, and pydefect 0.10.1 for the correction", "known_error": "Twenty donors' levels were 0.15 eV from measured ones on average, but the seven deeper than 0.1 eV were 0.4 off and the worst 1.4; formation energies were 0.5 eV off for Schottky and Frenkel pairs, nearly all in halides, and a like calculation of neutral oxygen vacancies was 0.8 eV off. All those tests but the oxygen vacancies' had VASP's energies for the supercells, and not our DFT code's. The cells weren't relaxed again in our DFT code, which would usually change the energies only slightly."}, "notes": ["The remaining notes are on the crystal's structure and ground state.", "The gap in r²SCAN is typically 20 to 30% too narrow, by our tests."], "caution": "Some of these results are doubtful; see the notes after them.", "values": {"host_band_gap_eV": 6.13, "stable_charges": [1, 0], "further_charges_may_be_stable": true, "transition_levels": [{"charges": "+1/0", "above_valence_band_eV": 6.09, "below_conduction_band_eV": 0.04, "kind": "shallow donor"}], "formation_energy_with_fermi_level_at_valence_band_top_eV": {"+1": -0.89, "0": 5.19}, "formation_energy_with_fermi_level_in_mid_gap_eV": 2.17, "growth_for_these_energies": {"favours_the_defect": "most", "chemical_potentials_from_elements_at_0_K_eV": {"Cl": -3.58, "O": -5.1}, "in_equilibrium_with": ["the phases into which the crystal would decompose, in its place", "elemental Si", "solid Ca₃SiO₅ from the Materials Project", "solid Ca₈Si₅O₁₈ from the Materials Project", "solid Ca₃SiO₄Cl₂ from the Materials Project"]}}, "structure": {"cell": {"a": 3.567, "c": 11.637}, "sites": [["Ca", "4e", 0, 0, 0.3538], ["Si", "2a", 0, 0, 0], ["O", "4c", 0, 0.5, 0], ["O", "4e", 0, 0, 0.1553]], "relaxed_in": "r²SCAN", "starting_structure": "a calculated one from the Materials Project"}, "ground_state": {"method": "r²SCAN", "program": "our DFT code", "energy_above_hull_meV_per_atom": 153, "magnetic_order": "none"}, "notes_on_the_results": {"notes": ["Charges from +1 to −1 were calculated, in a supercell of 63 atoms whose images lie 9.5 Å apart. There, at one mean-value k-point, away from Γ, VASP relaxed ten defect structures with PBEsol, and then, with r²SCAN, the best at each charge that the defect held. A relaxation stops, often at its first step in the second functional, once it is predicted to gain under 4 meV more in the first or 8 meV in the second, and that gain is counted. One that runs out of steps may have up to 50 meV left. The size correction (after Kumagai and Oba) uses a static permittivity of 11.7 to 16.3 by axis. Of two sites it is on the one that is lowest at a charge of +1, by 3.14 eV in PBEsol. Its other charges were started only there, and on another site its levels may differ.", "Aligned by the mean electrostatic potential, HSE06's valence-band top lies 0.80 eV below r²SCAN's, and its conduction-band bottom 0.41 eV above r²SCAN's, whose gap is 4.92 eV with the supercell's settings. Unless it is said below, a deep level stays put while those edges move, so its depth changes by that edge's shift.", "The formation energies and levels are from single points in our DFT code with r²SCAN, at the same k-point, on the structures that VASP relaxed: the perfect cell's and the defect's at a charge of +1. The elements' energies are our DFT code's too, as the chemical potentials are. The structures, the spins, the orbitals that decide which states count and the band masses are VASP's. So are r²SCAN's own gap and band edges above.", "The level (+1/0) is shallow: no deeper state of its electron was found by a search that began in PBEsol, and a hydrogen-like model with a calculated band mass of 0.62 free-electron masses binds it by roughly 0.04 eV.", "At a charge of +1, it has 5 Ca at 2.35 to 2.66 Å, 1 Si at 2.37 Å and 4 O at 2.75 Å, where O had 1 Si at 1.81 Å, 5 Ca at 2.31 to 2.52 Å and 4 O at 2.54 Å, and lies 0.3 Å off the site.", "These energies put the crystal 129 meV per atom above its competing phases of other formulas, so it is taken as level with them, which narrows the chemical potentials' range or fixes them.", "At a charge of −1 the extra electrons spread widely from each of the search's usual starting structures that settled in PBEsol, whose conduction band lies too low. So three distorted starting structures were relaxed again at a k-point where that band lies 0.32 eV higher. None gave a settled structure with those electrons localised in the gap. A DX centre isn't ruled out.", "Cl₂ and O₂ are taken as no richer than at 1000 K and 1 bar, and all else is at 0 K. With the Fermi level less than 0.89 eV above the valence-band top its energy is below zero, so it would form until it had pushed the Fermi level back. No growth is in equilibrium with so unstable a crystal. Its own atoms' chemical potentials are on average 0.13 eV higher than those that are used, and one element's may be many times that, which would shift the formation energies, but not the levels. The supercell's shape and volume were held, and the strain around this Cl reaches its images, so the formation energies may be too high or too low.", "Only the nearest neighbours are listed, so longer bonds may be left out. HSE06 often makes so wide a gap too narrow, by a few tenths of an eV or, in the widest, by over 2 eV, so levels may lie further from one edge or both than is given, and one just inside the true gap may be missed. The edges' error also passes into the formation energies of charged states, and of those with a shallow or localised carrier.", "The remaining notes are on the crystal's structure and ground state.", "The crystal lies 153 meV per atom above another structure of this formula, a measured one (COD 9014595) in space group Pnma."]}, "run_times": {"this_property": ["Our DFT code, r²SCAN single point (7 atoms, 147 k-points): 5 s on 4 vCPUs (AMD EPYC).", "Our DFT code, HSE06 single point with band energies (7 atoms, 64 k-points, bands at 2 k-points): 86 s on 16 vCPUs (AMD EPYC).", "Our DFT code, r²SCAN single point with band energies (7 atoms, 243 k-points, bands at 4 k-points): 5 s on 4 vCPUs (AMD EPYC).", "Our DFT code, r²SCAN DFPT Γ-point phonons, permittivity and Born charges with their ground state (7 atoms, 147 k-points, further k-points of its own for the field's response): 17 s on 4 vCPUs (AMD EPYC).", "pydefect, finite-size charge corrections, 9 runs: 2 to 3 s each on 4 vCPUs (AMD EPYC), summing to 19 s.", "Our DFT code, r²SCAN single point, 2 runs (63 atoms, 1 k-point): 19 s (charged cell) and 23 s on 4 vCPUs (Intel Xeon).", "Its runs, timed or not, include those on the perfect crystal, and any on an element, but not those behind its hull of competing phases."]}}